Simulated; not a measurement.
{"formula": "LaCrSe3", "space_group": "Pnma", "property": "Bader charges", "method": {"name": "r²SCAN, with Bader's analysis of the density", "program": "our DFT code", "known_error": "In our tests on over 100 crystals, our DFT code's and VASP's mean charges of an element differed by 0.01 e in the median, and by about 0.3 e at most, in perchlorates, where our DFT code's match a calculation with all the electrons."}, "notes": ["Sites are numbered by element in the order of the structure's list, and are given only where an element's atoms differ by 0.05 e or more.", "A Bader charge is not an oxidation state: in a salt it's usually smaller, and in an alloy it also counts how the atoms share the space.", "Our own script averages the atoms' charges, and gives any maximum of the density on a bond between two like atoms of a non-metal or metalloid to those atoms.", "The remaining notes are on the crystal's structure and ground state.", "r²SCAN can choose the wrong magnetic order, or give one to a crystal that really has none."], "caution": "The crystal's structure or ground state is in some doubt; see the notes after the results.", "values": {"mean_charges_e": {"La": 1.84, "Cr": 1.26, "Se": -1.03}, "charges_of_unlike_sites_e": {"Se1": -1.12, "Se2": -1.03, "Se3": -0.94}, "mean_basin_volumes_Å3": {"La": 21.0, "Cr": 10.9, "Se": 27.4}}, "structure": {"cell": {"a": 8.256, "b": 3.997, "c": 13.824}, "sites": [["La", "4c", 0.091, 0.25, 0.1717], ["Cr", "4c", 0.3394, 0.25, 0.9482], ["Se", "4c", 0.1931, 0.25, 0.788], ["Se", "4c", 0.3396, 0.25, 0.5054], ["Se", "4c", 0.487, 0.25, 0.1066]], "relaxed_in": "r²SCAN", "starting_structure": "a calculated one from the Materials Project"}, "ground_state": {"method": "r²SCAN", "program": "our DFT code", "energy_above_hull_meV_per_atom": 0, "magnetic_order": "antiferromagnetic"}, "notes_on_the_results": {"notes": ["The remaining notes are on the crystal's structure and ground state.", "Without a U, the gap in r²SCAN of a compound with moments on an open d shell can be several times too narrow."]}, "run_times": {"this_property": ["Our DFT code, r²SCAN single point with Bader charges (40 atoms, 48 k-points, spin-polarised): 96 s on 16 vCPUs (AMD EPYC)."]}}